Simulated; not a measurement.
{"step": "CH4* → CH3* + H*", "face": "η₂-CuAl(001)", "about": "Part of a network of reactions for the thermal atomic layer deposition of CuAl on itself. The slab was cut from the crystal at rev-vdW-DF2's lattice (a = 12.064, b = 4.085, c = 6.914 Å), and is 11.3 Å thick, with its lowest 70% of atoms held and Al and Cu outermost. That cell is monoclinic, with β = 124.9°. In rev-vdW-DF2 it had the lowest surface energy of 43 endings of 6 low-index faces that aren't polar, each in its smallest cell, at chemical potentials midway between those of the film's equilibria with its two neighbouring solids. In rev-vdW-DF2's tests of this slab with Cl, CO and an adatom, a finer k-mesh than the energies' moved an energy of adsorption by up to 0.02 eV (1.6%), a wider cell (where the site was the same) by 0.01 eV (1.1%), and more held layers by 0.05 eV (3.6%), where the percentages are of those energies' mean size. The film is taken to be this form of the crystal, though it may grow in another, or be amorphous.", "method": "Plane-wave PAW DFT in our DFT code. rev-vdW-DF2 made the structures and vibrations, from starts that learned potentials proposed, and r²SCAN+rVV10, optB88-vdW and RPBE are single points on those structures. optB88-vdW is close kin to rev-vdW-DF2, so their agreement shows little, and RPBE has no dispersion, so it binds large fragments too weakly. A star marks what is adsorbed. Each fragment is alone in its cell on a clean face, where a film that grows is crowded and rough. Energies are electronic, with no zero-point energy unless they say so. The slab is Al60Cu55, with its lowest 80 atoms held, in a cell of 1.23 nm² by 27.5 Å, with a dipole correction. Its k-mesh is 2×2 shifted for structures and 3×3 shifted for energies, which are extrapolated from a Gaussian smearing of 0.2 eV. Each energy had a search for lower electronic states. rev-vdW-DF2's also tested for a magnet, and the other methods have spin only where it found one. Wavenumbers are with the slab held still, so by the reduced mass the stretch of a bond to one of its atoms is too low, by up to about half where that atom is much the lighter. Reactants and products are each at their lowest found, and apart, from runs that aren't among those timed here. Free molecules and solids were relaxed in rev-vdW-DF2 too, in cells and meshes of their own, and each method has one cutoff for them and the slab. Atoms count as bonded within 1.22 times the sum of their covalent radii plus 0.1 Å, and hollows of different stacking aren't told apart.", "search": "The learned potential PET-MAD began 18 scans and 40 guesses with the bonds half made, and refined the lowest, which it also tried at 24 other places. Another learned potential climbed from 32 copies of the lowest tops. DFT tried 2 of the lowest paths, and a lower one may exist. Moves between sites and conformers are taken to be faster than the step. One calculator jumped between all these structures, which is the likely cause of any warning on its trajectory's energy.", "known_errors": ["Against 15 barriers of small molecules on Ru, Rh, Ir and NiAl, derived from measurements (three are those of functionals that match molecular beams, one of them RPBE), the mean absolute error was 0.41 eV (46% of the mean size) in rev-vdW-DF2, 0.50 (55%) in r²SCAN+rVV10, 0.35 (39%) in optB88-vdW and 0.16 (18%) in RPBE. On average rev-vdW-DF2 put the 7 from the gas 0.56 eV (77%) too low, the 5 splittings on the surface 0.29 eV (31%) too low and the 3 recombinations 0.28 eV (22%) too high. In rev-vdW-DF2, 29 differences between them of over 0.2 eV (0.87 on average) were 58% off, and 86% had the right sign. So rev-vdW-DF2 missed our pass mark (0.2 eV and 25%, with differences under 50% off and 85% right in sign). RPBE met it. Trends between faces are barely tested. No measured case had a halogen, a precursor or a large ligand, or was on Mo or a silicide.", "A random 162 steps were searched again on PET-MAD alone, about three times as hard and from another seed. In rev-vdW-DF2 its top was over 0.1 eV lower (about 14% of a typical barrier) in 24, and that much higher in 11. Only 10 of the lower ones were converged saddles that lead to the products, and those were at most 0.5 eV lower.", "As a test of the program alone, VASP made r²SCAN+rVV10 single points on the same structures for 1099 steps of smaller fragments without spin. Its barriers differed from our DFT code's by a mean 0.004 eV (0.6% of their mean size), and by at most 0.03."], "outcome": "The top is a saddle that was converged on DFT's forces, with a negative curvature along its mode. DFT relaxations from its two sides gave the structures before and after it. Those could stop at 0.05 eV/Å, so either may be a shelf and no true minimum.", "top_above_the_reactants_eV": {"rev-vdW-DF2": 1.42, "r²SCAN+rVV10": 1.44, "optB88-vdW": 1.47, "RPBE": 1.62, "range": "0.20 eV, 13% of their mean size (0.05 eV without RPBE)"}, "top_above_the_free_molecule_eV": {"rev-vdW-DF2": 1.29, "r²SCAN+rVV10": 1.29, "optB88-vdW": 1.3, "RPBE": 1.67, "range": "0.38 eV, 27% of their mean size (0.01 eV without RPBE)", "signs": "agree"}, "reaction_energy_eV": {"rev-vdW-DF2": -0.08, "r²SCAN+rVV10": -0.02, "optB88-vdW": -0.18, "RPBE": 0.1, "range": "0.28 eV, of values near zero (0.16 eV without RPBE)", "signs": "differ, but only by RPBE's"}, "rates": {"about": "By transition-state theory, at kT/h over the highest in free energy of the top and the two sides, with no tunnelling, diffusion or count of equivalent paths. Where two fragments meet, a constant is per site, and is to be multiplied by both coverages. The adsorbate's atoms vibrate harmonically on a rigid slab, with imaginary modes and those under 50 cm⁻¹ raised to that, which understates the entropy of what is loosely bound.", "°C": [200, 300, 400], "forward": {"rev-vdW-DF2_zero_point_change_to_the_top_eV": -0.15, "rev-vdW-DF2_prefactor_over_the_top_at_300_°C_per_s": "1.9e+10", "log10_rate_constant_per_s": {"rev-vdW-DF2": [-3.2, -0.9, 0.7], "r²SCAN+rVV10": [-3.5, -1.1, 0.6], "optB88-vdW": [-3.8, -1.3, 0.4], "RPBE": [-5.4, -2.7, -0.8], "range": [2.2, 1.8, 1.5], "range_without_RPBE": [0.6, 0.4, 0.3]}}, "backward": {"rev-vdW-DF2_zero_point_change_to_the_top_eV": -0.03, "rev-vdW-DF2_prefactor_over_the_top_at_300_°C_per_s": "5.6e+12", "log10_rate_constant_per_s": {"rev-vdW-DF2": [-2.8, -0.1, 1.8], "r²SCAN+rVV10": [-2.4, 0.2, 2.1], "optB88-vdW": [-4.5, -1.4, 0.7], "RPBE": [-3.1, -0.3, 1.7], "range": [2.1, 1.6, 1.4], "range_without_RPBE": [2.1, 1.6, 1.4]}}, "from_the_gas": {"about": "Of an ideal gas that is trapped at every collision, and then either leaves or takes this step, on 15 sites a nm².", "collisions_per_site_and_s_at_10_Pa": [20000.0, 18000.0, 17000.0], "log10_chance_per_collision": {"rev-vdW-DF2": [-14.4, -12.1, -10.4], "r²SCAN+rVV10": [-14.5, -12.2, -10.5], "optB88-vdW": [-14.5, -12.2, -10.5], "RPBE": [-18.5, -15.5, -13.3], "range": [4.1, 3.4, 2.9], "range_without_RPBE": [0.1, 0.1, 0.1]}}}, "in_rev-vdW-DF2": {"apart": {"CH4*": "no bond to the slab", "CH3*": "C to 1 Al", "H*": "H to 1 Al"}, "along_the_path": {"before": {"eV_against_the_top_on_the_structures_mesh": -1.38, "parting_C1–H4_Å": 1.1, "bonded": "no bond to the slab"}, "top": {"eV_against_the_top_on_the_structures_mesh": 0.0, "parting_C1–H4_Å": 1.52, "bonded": "C to 1 Al; H to 1 Al"}, "after": {"eV_against_the_top_on_the_structures_mesh": -1.08, "parting_C1–H4_Å": 2.73, "bonded": "C to 1 Al; H to 1 Al and 1 Cu"}}, "at_the_top": {"bonds_to_the_slab_Å": {"C1–Al(s)": [2.18], "H4–Al(s)": [1.76]}, "own_bonds_Å": {"C1–H2": 1.1, "C1–H3": 1.1, "C1–H5": 1.11}, "bader_charge_e": -0.53, "bader_charges_e": {"C1": -0.48, "H2": 0.03, "H3": 0.02, "H4": -0.13, "H5": 0.03}, "work_function_eV": {"clean": 4.09, "with_it": 3.98}, "largest_move_of_a_slab_atom_Å": 0.18, "wavenumbers_cm-1": "1282i 81 110 161 351 409 738 866 1115 1373 1385 1430 2886 2993 3052", "structure_Å": "C1 0.00 0.00 2.27; H2 -0.18 -0.83 2.96; H3 -0.52 0.91 2.60; H4 -1.17 -0.31 1.34; H5 1.08 0.22 2.26; Al(s) 0.11 -0.58 0.17"}}, "notes": ["No barrier was sought between the gas and its adsorbed state."], "run_times": ["a search for a fragment's poses with the learned potential PET-MAD (120 atoms): 147 s on 16 vCPUs (AMD EPYC).", "a search for a step's saddles with the learned potential PET-MAD (120 atoms): 1,470 s on 16 vCPUs (AMD EPYC).", "rev-vdW-DF2 search for a saddle and its ends in our DFT code, with the learned potential PET-MAD choosing the steps (120 atoms): 1,364 s on 16 vCPUs (Intel Xeon).", "rev-vdW-DF2 relaxation of a slab in our DFT code (115 atoms): 109 s on 16 vCPUs (Intel Xeon).", "rev-vdW-DF2 single point on a slab in our DFT code, with a search for lower electronic states, 3 runs (115 to 120 atoms): 61 to 696 s each on 16 vCPUs (Intel Xeon).", "r²SCAN+rVV10 single point on a slab in our DFT code, with a search for lower electronic states, 2 runs (115 to 120 atoms): 171 to 375 s each on 16 vCPUs (AMD EPYC, Intel Xeon).", "optB88-vdW single point on a slab in our DFT code, with a search for lower electronic states, 2 runs (115 to 120 atoms): 82 to 266 s each on 16 vCPUs (Intel Xeon).", "RPBE single point on a slab in our DFT code, with a search for lower electronic states, 2 runs (115 to 120 atoms): 43 to 99 s each on 16 vCPUs (AMD EPYC, Intel Xeon).", "searches for saddles and their ends with a learned potential, and not DFT (120 atoms): 7 s on one shared H100.", "rev-vdW-DF2 force constants of an adsorbate by finite differences in our DFT code (120 atoms): 848 s on 16 vCPUs (AMD EPYC)."]}